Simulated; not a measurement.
{"formula": "Y2CoRuO6", "space_group": "P2_1/c", "property": "surface energy and band edges", "of": {"face": "(0 1 0)", "termination": "2 O, with Y at 0.65 Å beneath it as cut"}, "method": {"name": "r²SCAN+U (U = 2.3 eV on Co) on a slab, with HSE06 for the band edges that are marked so", "program": "dft", "known_error": "Magnets with a gap are untested, and on ten faces of other crystals ionisation energies were on average 0.8 eV too low in r²SCAN and 0.4 eV off in HSE06, and up to 1.7 and 1.1 too low. No slab in those tests had a U."}, "notes": ["The slab was started in the crystal's magnetic order, and no other was tried at the face.", "The moments are sizes, for each element's outermost atoms, however deep those lie. Each is within a sphere whose radius is about 0.4 of its atom's shortest bond, so a change in that bond at the face changes the value by that alone.", "The cut breaks 15.1 Y–O (2.31 to 2.48 Å), 5.0 Co–O (2.09 Å) and 5.0 Ru–O (2.05 Å) bonds per nm², for the two new faces together.", "The slab is bare and stoichiometric. A learned potential (PET-OMat) chose its cut and starting positions, from which r²SCAN+U relaxed it, with its middle held. A reconstruction may have been missed.", "The remaining notes are on the crystal's structure and ground state.", "r²SCAN+U can choose the wrong magnetic order, or give one to a crystal that really has none."], "caution": "Some of these results are doubtful; see the notes after them.", "structure": {"cell": {"a": 5.257, "b": 5.765, "c": 9.191, "beta": 124.85}, "sites": [["Y", "4e", 0.2187, 0.0792, 0.7481], ["Co", "2a", 0, 0, 0], ["Ru", "2d", 0.5, 0, 0.5], ["O", "4e", 0.1284, 0.1896, 0.4423], ["O", "4e", 0.2594, 0.6954, 0.438], ["O", "4e", 0.3815, 0.0452, 0.2587]], "relaxed_in": "r²SCAN+U (U = 2.3 eV on Co)", "starting_structure": "a guess, made by putting other elements into another crystal's structure, and relaxing or resizing it with learned potentials", "slab": {"atoms": 60, "thickness_A": 17.3, "surface_cell": {"a": 5.26, "b": 7.54, "gamma": 90.0}}}, "values": {"surface_energy_J_per_m2": 1.56, "ionisation_energy_eV": 4.71, "electron_affinity_eV": 4.2, "ionisation_energy_hse06_eV": 5.6, "electron_affinity_hse06_eV": 3.7, "gap_at_face_eV": 0.51, "tensile_surface_stress_averaged_over_directions_N_per_m": 0.5, "outer_atoms_move_out_from_slab_middle_A": {"O": -0.21}, "moment_within_spheres_of_topmost_atoms_μB": {"Co": 2.45, "Ru": 1.04}, "their_moment_within_spheres_in_the_crystal_μB": {"Co": 2.57, "Ru": 1.11}}, "ground_state": {"method": "r²SCAN+U", "program": "dft", "energy_above_hull_meV_per_atom": 9, "magnetic_order": "antiferromagnetic"}, "notes_on_the_results": {"notes": ["Those differ slightly, which adds to the error of any difference between the runs, and can by itself fail a check.", "In HSE06 the crystal and the slab may have their open shells in different states, so its band edges are less sure.", "In the slab's middle, the orbitals that have a U started from the crystal's own filling. Near its faces they went on from a thinner slab's, which had started from that too. The free atoms were slightly shaken. Some or all of the outer Co ions ended in another filling than the crystal's. The outer ions' other fillings weren't searched, and one may lie lower.", "Another cut of this face gives 1.71 J/m².", "The remaining notes are on the crystal's structure and ground state.", "The crystal has moments on Ru, which has no U, and in our tests on such compounds the gap in r²SCAN+U was typically a third of HSE06's.", "The ground state leaves out spin–orbit coupling, which is strong on Ru, and can change or remove the moments, and with them the order and any gap."]}, "run_times": {"this_property": ["The learned potential PET-OMat, first guess at the structure, which DFT may not use (20 atoms): 9 s on 4 vCPUs (Intel Xeon).", "The learned potential PET-OMat, screening and relaxations of candidate slabs, 4 runs: from 82 s (at most 96 atoms, 1 face) to 6.3 min (at most 96 atoms, 14 faces) on 16 vCPUs, summing to 16 min.", "r²SCAN+U relaxation in a fixed cell, with its SCF unconverged (80 atoms, 9 k-points, spin-polarised, cell with vacuum): 16 min on 16 vCPUs (AMD EPYC).", "r²SCAN+U relaxation in a fixed cell (80 atoms, 9 k-points, spin-polarised, cell with vacuum, 10 steps): 1.9 h on 32 vCPUs (AMD EPYC).", "r²SCAN+U single point, 16 runs (spin-polarised): from 17 s (20 atoms, 144 k-points) to 19 min (60 atoms, 110 k-points, cell with vacuum) on 16 vCPUs, summing to 42 min.", "r²SCAN+U relaxation in a fixed cell, 9 runs (spin-polarised): from 46 s (20 atoms, 144 k-points, 5 steps) to 8.1 min (40 atoms, 15 k-points, cell with vacuum, 12 steps) on 16 vCPUs, summing to 33 min.", "r²SCAN+U single point with band energies, 5 runs (spin-polarised): from 12 s (20 atoms, 36 k-points, bands at 1 k-point) to 6.2 min (60 atoms, 24 k-points, bands at 29 k-points, cell with vacuum) on 16 vCPUs, summing to 14 min.", "HSE06 single point with band energies (20 atoms, 36 k-points, bands at 5 k-points, spin-polarised): 58 s on 16 vCPUs (AMD EPYC).", "HSE06 single point, with its SCF unconverged, 3 runs (40 atoms, 12 k-points, spin-polarised, cell with vacuum): 3.7 to 7.8 min each on 16 vCPUs, summing to 18 min.", "HSE06 single point, 3 runs (40 atoms, 12 k-points, spin-polarised, cell with vacuum): 89 min to 6.4 h each on 16 vCPUs (AMD EPYC), summing to 9.4 h.", "Together these used 249 vCPU-hours.", "These runs were for 4 cuts of its faces together."]}}